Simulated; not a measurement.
{"formula": "NiV3O8", "space_group": "P1", "property": "effective masses", "method": {"name": "r²SCAN+U without spin–orbit coupling or phonons, as the bare bands' conductivity masses, averaged over each edge's carriers at 300 K", "program": "The DFT code and BoltzTraP2 26.3.1"}, "notes": ["A carrier's mass is the harmonic mean over directions.", "The distance to the next band is the least at one k-point, among the states within 0.1 eV of the edge.", "A density-of-states mass is that of one band with both spins which would hold as many carriers.", "The moments are held in their order, which a real crystal may have lost at 300 K. Another order, even of nearly the same energy, can halve or double a heavy mass.", "These masses can depend strongly on the U, and with the same U two codes differed by a quarter in one of our tests. Real carriers in such a crystal may hop as small polarons, which are left out.", "Coordinates of k are in the reciprocal axes of the conventional cell.", "The remaining notes are on the crystal's structure and ground state.", "In our tests on oxides, the gap in r²SCAN with a U missed measured ones by 0.5 eV on average, and was about as often too wide as too narrow.", "r²SCAN+U can choose the wrong magnetic order, or give one to a crystal that really has none."], "caution": "Some of these results are doubtful; see the notes after them.", "values": {"electron_mass_mₑ": 4.7, "electron_masses_by_direction_mₑ": {"at 3° from a": 2.5, "at 14° from the normal to the ac plane": 5.7, "at 13° from c": 14}, "electron_density_of_states_mass_mₑ": 4.3, "effective_density_of_conduction_states_at_300_K_per_cm3": 2.2e+20, "conduction_bottom_at": "zone-boundary point k = (0, 0.5, 0)", "distance_to_the_next_conduction_band_of_its_spin_eV": 0.27, "distance_to_the_conduction_bottom_of_the_other_spin_eV": 0.27, "hole_mass_mₑ": 3.9, "hole_masses_by_direction_mₑ": {"at 4° from a": 1.5, "at 34° from c": 14, "at 34° from the normal to the ac plane": 28}, "hole_density_of_states_mass_mₑ": 4.4, "effective_density_of_valence_states_at_300_K_per_cm3": 2.3e+20, "valence_top_at": "zone-boundary point k = (0.5, 0.5, 0)", "distance_to_the_next_valence_band_of_its_spin_eV": 0.16, "distance_to_the_valence_top_of_the_other_spin_eV": 0.72}, "structure": {"cell": {"a": 3.796, "b": 6.261, "c": 6.298, "alpha": 74.3, "beta": 89.87, "gamma": 72.44}, "sites": [["Ni", "1a", 0, 0, 0], ["V", "1a", 0.5795, 0.828, 0.396], ["V", "1a", 0.7534, 0.6079, 0.9815], ["V", "1a", 0.8797, 0.2129, 0.4138], ["O", "1a", 0.0441, 0.9005, 0.3517], ["O", "1a", 0.1702, 0.6491, 0.9855], ["O", "1a", 0.4182, 0.1525, 0.3794], ["O", "1a", 0.5441, 0.9052, 0.0588], ["O", "1a", 0.6432, 0.7034, 0.6805], ["O", "1a", 0.7376, 0.5183, 0.3314], ["O", "1a", 0.8484, 0.3159, 0.0434], ["O", "1a", 0.9219, 0.142, 0.6801]], "relaxed_in": "r²SCAN+U (U = 2.4 eV on Ni and 1 eV on V)", "starting_structure": "a calculated one from the Alexandria database"}, "ground_state": {"method": "r²SCAN+U", "program": "dft", "energy_above_hull_meV_per_atom": 51, "magnetic_order": "ferromagnetic", "kind_of_order_is_decided_in_this_method": false}, "notes_on_the_results": {"notes": ["HSE06 puts the valence top near k = (0.5, 0, −0.17), so the holes' masses may differ from these.", "The gap of these bands, 0.82 eV, is well under HSE06's, 2.05, but HSE06 can overstate the gaps of such compounds, so either may be the nearer.", "The remaining notes are on the crystal's structure and ground state.", "The crystal's relaxation began in space group Cm with 12 atoms in the primitive cell, and didn't keep that symmetry.", "The magnetic order is undecided, since the lowest states are too close to rank with confidence."], "on_the_method": {"known_error": "We have no test on magnets or on bands as narrow as its electrons' and holes', whose masses depend strongly on the functional and the U, and whose real carriers often hop as small polarons."}}, "run_times": {"this_property": ["r²SCAN+U single point with band energies, 4 runs (12 atoms, 300 k-points, spin-polarised): from 32 s (bands at 199 k-points) to 42 s (bands at 320 k-points) on 16 vCPUs (AMD EPYC), summing to 2.5 min.", "BoltzTraP2, band interpolation and Boltzmann transport (12 atoms, 6 bands, 460 irreducible k-points): 7 s on 4 vCPUs (AMD EPYC).", "Together these used 40 vCPU-minutes."]}}